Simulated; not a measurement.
{"formula": "RbMn(PO4)2", "space_group": "P-1", "property": "electric field gradients and quadrupole couplings", "method": {"name": "r²SCAN+U (U = 1.7 eV on Mn)", "program": "dft", "known_error": "In our tests on 74 crystals, none a known magnet or with a U, 83 quadrupole couplings lay typically 10% from the measured ones, but small ones can be far off, and in four salts with nearly degenerate d orbitals Fe's Mössbauer splittings were mostly 1.6 to 3 times too large."}, "notes": ["The gradients are for atoms at rest. Vzz is the tensor's principal value of largest size. A coupling is the size of eQVzz/h, for the isotope's tabulated quadrupole moment Q (Stone, IAEA, INDC(NDS)-0833, 2021). A site's number counts its element's sites in the structure's order.", "The gradients are those of the magnetic state, whose order, uneven filling of the orbitals or slight distortion can give a site a gradient or an asymmetry that the structure's symmetry forbids. Where it makes a site's atoms differ, the largest is given. An NQR line leaves out the hyperfine field of that order, which would split it.", "The remaining notes are on the crystal's structure and ground state.", "In our tests on oxides, the gap in r²SCAN with a U missed measured ones by 0.5 eV on average, and was about as often too wide as too narrow.", "r²SCAN+U can choose the wrong magnetic order, or give one to a crystal that really has none."], "caution": "Some of these results are doubtful; see the notes after them.", "values": {"sites": {"Rb": {"Vzz_1e21_V_per_m2": 3.74, "asymmetry": 0.28, "isotope": "87Rb", "quadrupole_coupling_size_MHz": 12.1, "highest_NQR_line_MHz": 6.11}, "Mn": {"Vzz_1e21_V_per_m2": 1.89, "asymmetry": 0.82, "Vzz_axis": "at 13° to its shortest bond (to O)", "isotope": "55Mn", "quadrupole_coupling_size_MHz": 15.1, "highest_NQR_line_MHz": 4.1}, "P": {"Vzz_1e21_V_per_m2": -3.74, "asymmetry": 0.72}, "O1": {"Vzz_1e21_V_per_m2": 11.0, "asymmetry": 0.31, "isotope": "17O", "quadrupole_coupling_size_MHz": 6.83, "highest_NQR_line_MHz": 2.01}, "O2": {"Vzz_1e21_V_per_m2": 10.7, "asymmetry": 0.65, "isotope": "17O", "quadrupole_coupling_size_MHz": 6.6, "highest_NQR_line_MHz": 1.85}, "O3": {"Vzz_1e21_V_per_m2": -8.32, "asymmetry": 0.81, "isotope": "17O", "quadrupole_coupling_size_MHz": 5.15, "highest_NQR_line_MHz": 1.41}, "O4": {"Vzz_1e21_V_per_m2": -6.86, "asymmetry": 0.69, "isotope": "17O", "quadrupole_coupling_size_MHz": 4.25, "highest_NQR_line_MHz": 1.18}}}, "structure": {"cell": {"a": 4.713, "b": 4.751, "c": 8.533, "alpha": 87.01, "beta": 88.11, "gamma": 60.48}, "sites": [["Rb", "1a", 0, 0, 0], ["Mn", "1b", 0, 0, 0.5], ["P", "2i", 0.3515, 0.35, 0.3106], ["O", "2i", 0.0698, 0.679, 0.3594], ["O", "2i", 0.3186, 0.693, 0.6376], ["O", "2i", 0.3226, 0.0595, 0.3915], ["O", "2i", 0.337, 0.3174, 0.1374]], "relaxed_in": "r²SCAN+U (U = 1.7 eV on Mn)", "starting_structure": "a calculated one from the Open Quantum Materials Database"}, "ground_state": {"method": "r²SCAN+U", "program": "dft", "energy_above_hull_meV_per_atom": 92, "magnetic_order": "ferromagnetic"}, "notes_on_the_results": {"notes": ["By Löwdin's projections, Mn's d orbitals hold 4.88 electrons, and dxy + dx²−y² − (dxz + dyz)/2 − dz² is +0.04, with z along the axis of Vzz. These counts move charge from anions to cations, so they compare only between sites with like neighbours, and to about 0.03 electron. A positive imbalance makes Vzz more positive, but uneven p orbitals, which aren't counted, often outweigh it.", "Where the asymmetry is near 1, Vzz's sign and axis say little.", "The remaining notes are on the crystal's structure and ground state.", "The crystal's relaxation began in space group P-3 with 12 atoms in the primitive cell, and didn't keep that symmetry.", "The electrons with a U may settle in several states, and this is the lowest that a search found in this cell."]}, "run_times": {"this_property": ["r²SCAN+U single point with electric field gradients (12 atoms, 256 k-points, spin-polarised): 39 s on 16 vCPUs (Intel Xeon).", "r²SCAN+U single point (12 atoms, 256 k-points, spin-polarised): 54 s on 16 vCPUs (Intel Xeon).", "Together these used 25 vCPU-minutes."]}}